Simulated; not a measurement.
{"formula": "Hf6RhAl2", "space_group": "P-62m", "property": "orbital make-up of the electronic states", "method": {"name": "r²SCAN, with Löwdin's projections of the states", "program": "our DFT code", "known_error": "In our tests on 61 crystals, our DFT code and VASP agreed within 0.05 eV on a centre and 1 point on a share nine times in ten, but another choice of orbitals often changes a share by 10 to 60% of itself, and typically moves a centre by 0.1 eV, or by 0.3 for an early metal's d and 0.7 for a metal's p."}, "notes": ["Our DFT code projects the states on free atoms' orbitals, made orthogonal by Löwdin's method, and our own script averages over energy, so counts and shares are approximate.", "A shell's centre is the mean energy of the middle 80% of its filled states, over all its element's atoms, and its marks are the means around their 10% and 90% points. Its count includes its share of the bonds, so a formally empty shell has one too.", "Energies are from the Fermi level, and states are counted down to −12 eV, or −17 for Hf 5d and Al 3p. A shell may have gaps between its marks, so its centre is a mean and needn't be a level. Weight in a distant band can pull a mark far out, and the centre too.", "Densities of states are of both spins, and are converged to about 5%, except beside narrow peaks and in dips. Those at the Fermi level are averaged over about 0.1 eV, so beside a steep edge they take in its tail.", "The rest of the states lies in shells that aren't named, such as most elements' outer s, or in no orbital, as between the atoms. Most metals' empty p shells aren't projected on, so their neighbours' counts and shares take in part of that weight.", "These states are calculated without spin–orbit coupling, which would split Hf 5d."], "values": {"filled_shells": {"Hf 5d": {"electrons_per_atom": 3.0, "centre_eV": -1.7, "lower_mark_eV": -4.2, "upper_mark_eV": -0.3}, "Rh 4d": {"electrons_per_atom": 8.2, "centre_eV": -3.38, "lower_mark_eV": -4.2, "upper_mark_eV": -1.8}, "Al 3p": {"electrons_per_atom": 2.4, "centre_eV": -2.31, "lower_mark_eV": -5.2, "upper_mark_eV": -0.5}}, "states_at_the_fermi_level_per_eV_per_atom": 0.89, "mean_states_per_eV_per_atom_in_ranges_from_the_fermi_level": {"−1.5 to 0 eV": 1.02, "−0.3 to 0 eV": 1.05, "0 to 0.3 eV": 0.68, "0 to 1.5 eV": 0.59}, "shares_at_the_fermi_level_percent": {"Hf 5d": 74, "Al 3p": 7, "Rh 4d": 4, "the rest": 15}, "states_at_the_fermi_level_per_eV_per_atom_of_its_element": {"Hf 5d": 0.99, "Rh 4d": 0.35, "Al 3p": 0.27}}, "structure": {"cell": {"a": 7.921, "c": 3.3}, "sites": [["Hf", "3f", 0.3991, 0, 0], ["Hf", "3g", 0.7379, 0, 0.5], ["Rh", "1a", 0, 0, 0], ["Al", "2d", "1/3", "2/3", 0.5]], "relaxed_in": "r²SCAN", "starting_structure": "a calculated one from the Alexandria database"}, "ground_state": {"method": "r²SCAN", "program": "our DFT code", "energy_above_hull_meV_per_atom": 0, "magnetic_order": "none"}, "notes_on_the_results": {"notes": ["Within 1.5 eV of the Fermi level the density of states, per eV and atom and averaged over about 0.1 eV, is highest (1.64) at −0.55 eV. It stays above half of that from −0.72 to −0.38 eV. Within 1.5 eV of the Fermi level it is lowest (0.54) at +0.55 eV."]}, "run_times": {"this_property": ["Our DFT code, r²SCAN single point with density of states (9 atoms, 275 k-points, 2,000-point k-mesh for the density of states): 34 s on 16 vCPUs (AMD EPYC)."]}}